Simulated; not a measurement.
{"formula": "HfZr2Fe3", "space_group": "P4/mmm", "property": "plasma frequency and Fermi velocity", "method": {"name": "r²SCAN", "program": "The DFT code and BoltzTraP2 26.3.1", "known_error": "In our tests on 28 metals, its plasma frequencies missed the measured ones by 13% in the median and were mostly too high, most of all in the magnets Fe and FeSn, at 1.7 and 2.6 times the measured."}, "notes": ["BoltzTraP2 interpolated the bands from 1848 irreducible k-points. The sums over the Fermi surface are at 300 K, without spin–orbit coupling. The plasma frequency is Drude's, unscreened. All electrons are taken to have one mean free path λ, which isn't calculated. Correlations that make electrons heavier are left out.", "These are the figures of the magnetic order that is given, and can change much with that order.", "The remaining notes are on the crystal's structure and ground state.", "r²SCAN puts the magnetic metals Cr, Fe and Co too low in energy beside many of their compounds, so one that has been made can seem unstable, most of all where that element is among its competing phases.", "r²SCAN can give a metal moments that are too large, or that the real one lacks, and can choose the wrong order."], "structure": {"cell": {"a": 3.182, "c": 9.413}, "sites": [["Hf", "1a", 0, 0, 0], ["Zr", "2g", 0, 0, 0.3321], ["Fe", "1d", 0.5, 0.5, 0.5], ["Fe", "2h", 0.5, 0.5, 0.1645]], "relaxed_in": "r²SCAN", "starting_structure": "a calculated one from the Alexandria database"}, "values": {"plasma_frequency_eV": 3.61, "rms_fermi_velocity_1e5_m_per_s": 4.55, "resistivity_times_mean_free_path_1e-16_ohm_m2": 18.4, "lowest_plasma_frequency_eV": 2.81, "highest_plasma_frequency_eV": 3.95, "resistivity_times_mean_free_path_along_best_axis_1e-16_ohm_m2": 15.4, "resistivity_times_mean_free_path_along_worst_axis_1e-16_ohm_m2": 29.7}, "ground_state": {"method": "r²SCAN", "program": "dft", "energy_above_hull_meV_per_atom": 118, "magnetic_order": "antiferromagnetic"}, "notes_on_the_results": {"notes": ["The plasma frequency is 3.95 eV in the ab plane and 2.81 along c, with a root mean square of 3.61. On their own k-mesh, these sums have 0.38 states per eV and atom at the Fermi level.", "The resistivity times λ is 15.4 × 10⁻¹⁶ Ω m² in the ab plane and 29.7 along c, with a harmonic mean of 18.4."]}, "run_times": {"this_property": ["r²SCAN single point with band energies, 13 runs (12 atoms, 512 k-points, spin-polarised): from 34 s (bands at 63 k-points) to 79 s (bands at 320 k-points) on 16 vCPUs (AMD EPYC), summing to 12 min.", "BoltzTraP2, band interpolation and Boltzmann transport, 5 runs (12 atoms, 26 bands): from 10 s (63 irreducible k-points) to 49 s (1,848 irreducible k-points) on 4 vCPUs (AMD EPYC), summing to 1.8 min.", "Together these used 3.3 vCPU-hours."]}}